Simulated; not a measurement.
{"material": "I4/mcm Ta₅Si₃(211) on I4/mmm La₂BiO₂(101)", "family": "joints between two conductors", "design": {"substrate": "La2BiO2", "film": "Ta5Si3", "fit": 1}, "method": "One abrupt interface between two stoichiometric slabs in vacuum, at 0 K, with the film strained to the substrate. Indices are on the axes of each space group's standard setting. Each crystal was relaxed beforehand in r²SCAN+rVV10 in VASP. The learned potential PET-MAD ranked its faces and endings, and with D3 chose the arrangement, and but for magnetic metals and some other magnets set the film's thinning and inner displacements and each slab's far face, which DFT holds as they are. r²SCAN+rVV10 in our DFT code (PAW, 480 eV, dipole correction) relaxed up to 6 Å on each side of the interface, and the same atoms of each slab alone, for up to three pairs of endings. The values are those of the pair with the highest work of separation less the cost of its two cuts, which is the potential's less what the bare slabs gain in DFT.", "check_against_measurements": {"summary": "The works were compared with published values for 30 pairs. The 6 pairs of solid elements, whose values rest on estimated surface energies, were 0.27 J/m² off (root mean square), but the 24 of a metal on a carbide, nitride or boride, mostly measured as liquid drops and then raised by 28% (the median by which the solid metals' calculated surface energies exceed their liquids' measured surface tensions), were 1.3 J/m² too high on average, and their differences hardly beat predicting none (1.15 against 1.26 J/m²). The work functions of 41 faces, nearly all of elements, were 0.31 eV off, and 0.11 eV too low on average. Works between other compounds, and the distance, are unchecked. About a fifth of the library was added after this comparison: most of its magnets, ordered alloys and semimetals, every crystal of over 24 atoms, and those with Pr, Nd or a noble gas.", "properties": {"work of separation": {"bar": "missed, with an error in a change of 1.18 J/m², against a bar of 0.45 and 1.44 for predicting no change", "least_change_taken_as_resolved": "1.45 J/m²"}, "contact potential": {"bar": "missed, with an error in a change of 0.41 eV, against a bar of 0.30 and 0.82 for predicting no change", "least_change_taken_as_resolved": "0.45 eV"}}}, "warnings": ["Nothing tests how far the two crystals would react in time, or whether this interface could be grown. Other faces, endings or oxygen contents can give very different values."], "caution": "Some of these results are doubtful; see the notes after them.", "substrate": {"formula": "La2BiO2", "space_group": "I4/mmm", "lattice_lengths_A": [4.058, 4.058, 14.129], "face": "(101)", "cells_in_the_ending": 1, "outer_planes_before_relaxing": "Bi, O at 1.0 Å, La at 1.3 Å, La at 2.6 Å", "on_the_relaxed_bare_face": "each element's outermost atom lies at a depth of 0.0 Å for Bi, 0.1 Å for O and 0.3 Å for La", "bare_work_function_eV": 3.22}, "film": {"formula": "Ta5Si3", "space_group": "I4/mcm", "lattice_lengths_A": [9.935, 9.935, 5.081], "face": "(211)", "cells_in_the_ending": 1, "outer_planes_before_relaxing": "TaSi₂, Ta₃ at 0.7 Å, Ta₃ at 1.5 Å, TaSi₂ at 2.0 Å", "on_the_relaxed_bare_face": "each element's outermost atom lies at a depth of 0.0 Å for Si and 0.1 Å for Ta", "note": "The lattice lengths are the unstrained crystal's, and the bare levels the strained film's.", "bare_work_function_eV": 4.45}, "fit": "2 cells of Ta₅Si₃(211) on 5 of La₂BiO₂(101), with [1-1-1] along [1-1-1], in 149.1 Å² and 203 atoms; the film is strained by +2.1% and −2.6% in the plane and +0.5% along its normal", "values": {"work_of_separation_J_per_m2": 2.0, "shortest_distance_across_A": 2.02, "contact_potential_eV": 1.22}, "standard_errors": {}, "definitions": {"work_of_separation_J_per_m2": "The energy to part the interface into two relaxed slabs, with the film still strained.", "shortest_distance_across_A": "The shortest distance between an atom of the substrate and one of the film.", "contact_potential_eV": "The film's work function less the substrate's, on the bare faces that join."}, "search": ["the learned potential PET-MAD, with D3's dispersion, relaxed 96 placings of 6 pairs of endings, and has a work of separation of 2.05 J/m² for this one", "La₂BiO₂ ends, before relaxing and in one cell of its face, in Bi, O at 1.0 Å, La at 1.3 Å, La at 2.6 Å", "Ta₅Si₃ ends, before relaxing and in one cell of its face, in TaSi₂, Ta₃ at 0.7 Å, Ta₃ at 1.5 Å, TaSi₂ at 2.0 Å"], "other_endings": ["in the same DFT with Ta₅Si₃ ending in TaSi, TaSi₂ at 0.7 Å, Ta₃ at 1.3 Å, Ta₃ at 2.0 Å (the cut goes through a plane of Ta₂Si₂, and leaves it partly filled, with TaSi), which ranks 0.16 J/m² behind: contact potential +1.17 eV and work of separation 1.75 J/m², with a bare work function of 4.39 eV for Ta₅Si₃ and Ta–O nearest across (its joined cell's furthest atom, of Bi, moved 1.61 Å; less sure, for a rearranged joined cell and a slab that may have changed form)", "in the same DFT with Ta₅Si₃ ending in Ta₂Si₂, TaSi₂ at 0.8 Å, Ta₃ at 1.3 Å, Ta₃ at 2.1 Å, which ranks 0.23 J/m² behind: contact potential +0.95 eV and work of separation 1.77 J/m², with a bare work function of 4.18 eV for Ta₅Si₃ and Ta–O nearest across (its joined cell's furthest atom, of Bi, moved 0.72 Å; less sure, for a slab that may have changed form)"], "bonding": "shortest distance across 2.02 Å (Ta–O, the film's atom first); contacts within 1.17 times their covalent radii and 0.7 Å of both atoms' shortest: Ta–O 1.3 per nm² at 2.02–2.05 Å, Si–Bi 0.7 per nm² at 2.61 Å, Ta–Bi 12.1 per nm² at 2.77–3.59 Å, Si–La 2.0 per nm² at 3.07–3.37 Å, Ta–La 2.0 per nm² at 3.64–4.25 Å", "structure": {"cell_A": [[2.029, 7.35, 0.0], [-18.26, 7.35, 0.0], [0.0, 0.0, 38.4]], "symbols": "O La La O Bi O La La O Bi O La La O Bi O La La O Bi O La La O Bi O La La O Bi O La La O Bi O La La O Bi O La La O Bi O La La O Bi O La La O Bi O La La O Bi O La La O Bi O La La O Bi O La La O Bi Ta Si Si Ta Si Ta Si Ta Ta Ta Ta Ta Ta Ta Si Si Ta Si Si Ta Si Ta Si Ta Ta Ta Ta Ta Ta Ta Si Si Ta Si Si Ta Si Ta Si Ta Ta Ta Ta Ta Ta Ta Si Si Ta Si Si Ta Si Ta Si Ta Ta Ta Ta Ta Ta Ta Si Si Ta Si Si Ta Si Ta Si Ta Ta Ta Ta Ta Ta Ta Si Si Ta Si Si Ta Si Ta Si Ta Ta Ta Ta Ta Ta Ta Si Si Ta Si Si Ta Si Ta Si Ta Ta Ta Ta Ta Ta Ta Si Si Ta Si Si Ta Si Ta Si Ta Ta Ta Ta Ta Ta Ta Si Si", "substrate_atoms": 75, "positions_from_the_learned_potential_A": [[-14.2, 6.86, 6.83], [-12.18, 7.89, 7.24], [-12.17, 12.48, 8.51], [-14.2, 13.64, 8.78], [-14.2, 9.77, 9.35], [-14.2, 5.72, 10.73], [-16.23, 6.88, 11.16], [-12.14, 11.19, 12.25], [-14.2, 12.33, 12.53], [-14.23, 8.41, 13.46], [-12.13, 11.74, 14.52], [-14.21, 12.81, 14.82], [-12.18, 10.04, 16.26], [-14.19, 10.93, 16.15], [-14.44, 7.41, 16.86], [-10.15, 6.86, 6.83], [-8.12, 7.89, 7.24], [-10.15, 5.13, 8.51], [-12.18, 6.29, 8.78], [-10.15, 9.77, 9.35], [-10.14, 5.72, 10.73], [-12.17, 6.88, 11.16], [-8.08, 11.22, 12.3], [-12.11, 5.01, 12.63], [-9.95, 8.32, 13.78], [-10.03, 4.39, 14.63], [-12.16, 5.5, 14.95], [-8.15, 10.01, 16.23], [-10.14, 11.02, 16.34], [-10.53, 5.97, 18.06], [-6.09, 6.86, 6.83], [-4.06, 7.89, 7.24], [-6.09, 5.13, 8.51], [-8.12, 6.29, 8.78], [-6.09, 9.77, 9.35], [-6.09, 5.72, 10.73], [-8.12, 6.88, 11.16], [-6.06, 3.92, 12.43], [-8.08, 5.08, 12.67], [-5.69, 8.52, 13.93], [-6.11, 4.54, 14.8], [-8.16, 5.7, 14.92], [-6.01, 3.01, 16.75], [-8.18, 3.4, 17.35], [-6.74, 6.15, 17.91], [-16.23, 14.21, 6.83], [-16.23, 7.89, 7.24], [-16.23, 12.48, 8.51], [-0.0, 6.29, 8.78], [-0.0, 2.42, 9.35], [-16.23, 13.07, 10.73], [-0.0, 6.88, 11.16], [-16.27, 11.19, 12.19], [-0.06, 5.03, 12.6], [-0.39, 1.04, 13.81], [-16.25, 11.77, 14.43], [0.03, 5.61, 14.89], [-16.27, 9.99, 15.99], [0.03, 3.68, 16.17], [-15.2, 12.97, 18.06], [-2.03, 6.86, 6.83], [-0.0, 7.89, 7.24], [-2.03, 5.13, 8.51], [-4.06, 6.29, 8.78], [-4.06, 2.42, 9.35], [-2.03, 5.72, 10.73], [-4.06, 6.88, 11.16], [-2.08, 3.89, 12.38], [-4.08, 5.12, 12.71], [-2.16, 8.54, 14.02], [-2.12, 4.56, 14.69], [-4.08, 5.79, 15.03], [-1.99, 2.94, 16.47], [-3.96, 4.43, 17.02], [-0.51, 5.96, 18.14], [1.81, 7.25, 31.43], [-8.79, 9.83, 31.47], [-12.41, 9.83, 31.57], [-13.04, 12.34, 31.39], [-15.81, 7.54, 31.1], [-15.12, 10.08, 30.92], [-10.87, 6.39, 30.99], [-10.52, 11.62, 30.45], [-13.2, 7.5, 30.46], [0.77, 4.39, 30.19], [-10.61, 8.79, 29.8], [-14.93, 12.97, 29.55], [-17.54, 8.82, 29.45], [-13.22, 10.44, 29.18], [1.02, 6.77, 29.09], [-12.15, 12.89, 28.87], [-15.03, 7.98, 28.37], [-15.67, 10.61, 28.41], [-8.85, 10.68, 28.31], [-11.43, 5.92, 28.31], [-12.3, 8.36, 27.79], [-11.33, 10.82, 27.49], [-17.38, 7.17, 27.45], [1.26, 5.1, 27.1], [-9.52, 8.37, 27.08], [-13.83, 12.51, 26.85], [-17.1, 9.63, 26.43], [-13.3, 6.43, 26.21], [-13.94, 9.68, 26.19], [-9.47, 11.29, 25.82], [-15.57, 7.61, 25.81], [-10.53, 6.42, 25.54], [-11.4, 8.87, 25.02], [-11.95, 11.48, 25.0], [-15.32, 11.51, 24.95], [-15.87, 14.12, 24.93], [-0.5, 1.87, 24.4], [0.47, 4.34, 24.15], [-13.73, 8.05, 24.16], [-13.33, 13.31, 23.76], [-16.01, 9.2, 23.74], [-12.19, 6.04, 23.55], [-13.45, 10.49, 23.08], [-9.63, 7.3, 22.86], [-10.27, 10.53, 22.85], [-15.92, 12.15, 22.45], [-11.92, 8.5, 22.49], [-16.99, 7.25, 22.13], [0.29, 2.33, 21.7], [-10.26, 4.97, 21.66], [-11.63, 12.4, 21.63], [-14.28, 7.63, 21.62], [-15.13, 10.06, 21.06], [-14.04, 12.56, 20.69], [-10.12, 8.86, 20.73], [-11.73, 6.81, 20.58], [-12.33, 10.17, 20.41], [1.5, 6.82, 20.27], [-9.74, 11.26, 19.85], [-16.16, 8.1, 19.55], [-16.91, 11.25, 19.66], [-13.94, 5.64, 19.13], [-0.2, 1.86, 19.04], [-13.42, 8.24, 19.18], [-8.34, 7.25, 31.43], [-0.68, 2.48, 31.47], [-4.3, 2.48, 31.57], [-4.92, 4.99, 31.39], [-5.66, 7.54, 31.1], [-4.98, 10.08, 30.92], [-0.73, 6.39, 30.99], [-2.41, 4.27, 30.45], [-3.06, 7.5, 30.46], [-9.38, 4.39, 30.19], [-2.5, 1.44, 29.8], [-6.81, 5.62, 29.55], [-7.4, 8.82, 29.45], [-5.11, 3.09, 29.18], [-9.12, 6.77, 29.09], [-4.03, 5.54, 28.87], [-4.88, 7.98, 28.37], [-7.56, 3.26, 28.41], [-0.74, 3.33, 28.31], [-1.29, 5.92, 28.31], [-2.15, 8.36, 27.79], [-3.22, 3.47, 27.49], [-7.24, 7.17, 27.45], [-8.88, 5.1, 27.1], [-1.41, 1.02, 27.08], [-5.71, 5.16, 26.85], [-6.96, 9.63, 26.43], [-3.15, 6.43, 26.21], [-3.8, 9.68, 26.19], [-1.35, 3.94, 25.82], [-5.43, 7.61, 25.81], [-0.39, 6.42, 25.54], [-3.28, 1.52, 25.02], [-3.83, 4.12, 25.0], [-7.21, 4.16, 24.95], [-7.75, 6.77, 24.93], [-8.62, 9.22, 24.4], [-9.67, 4.35, 24.13], [-3.6, 8.04, 24.16], [-5.22, 5.96, 23.74], [-5.87, 9.2, 23.72], [-2.08, 6.03, 23.53], [-5.33, 3.13, 23.07], [0.49, 7.31, 22.89], [-2.2, 3.18, 22.86], [-7.78, 4.83, 22.44], [-1.79, 8.49, 22.49], [-6.84, 7.25, 22.09], [-7.78, 9.71, 21.7], [-0.12, 4.99, 21.71], [-3.58, 5.03, 21.53], [-4.13, 7.66, 21.6], [-5.02, 10.11, 21.1], [-5.96, 5.18, 20.56], [-2.05, 1.49, 20.72], [-1.62, 6.81, 20.59], [-4.32, 2.69, 20.36], [-8.63, 6.78, 20.2], [-1.66, 3.87, 19.97], [-5.97, 8.2, 19.62], [-8.6, 3.86, 19.3], [-3.78, 5.32, 18.83], [-8.33, 9.18, 19.16], [-3.37, 8.0, 18.99]], "relaxed_positions_A": [[-14.2, 6.86, 6.83], [-12.18, 7.89, 7.24], [-12.17, 12.48, 8.51], [-14.2, 13.64, 8.78], [-14.2, 9.77, 9.35], [-14.2, 5.72, 10.73], [-16.23, 6.88, 11.16], [-12.15, 11.15, 12.23], [-14.2, 12.31, 12.52], [-14.23, 8.45, 13.42], [-12.15, 11.74, 14.48], [-14.2, 12.85, 14.81], [-12.21, 9.99, 16.16], [-14.2, 10.98, 16.19], [-14.41, 7.43, 16.9], [-10.15, 6.86, 6.83], [-8.12, 7.89, 7.24], [-10.15, 5.13, 8.51], [-12.18, 6.29, 8.78], [-10.15, 9.77, 9.35], [-10.14, 5.72, 10.73], [-12.17, 6.88, 11.16], [-8.09, 11.19, 12.28], [-12.11, 4.98, 12.61], [-9.97, 8.35, 13.71], [-10.04, 4.39, 14.63], [-12.18, 5.5, 14.94], [-8.17, 9.99, 16.2], [-10.16, 10.98, 16.31], [-10.49, 5.98, 18.06], [-6.09, 6.86, 6.83], [-4.06, 7.89, 7.24], [-6.09, 5.13, 8.51], [-8.12, 6.29, 8.78], [-6.09, 9.77, 9.35], [-6.09, 5.72, 10.73], [-8.12, 6.88, 11.16], [-6.07, 3.89, 12.41], [-8.08, 5.07, 12.68], [-5.79, 8.54, 13.85], [-6.1, 4.54, 14.8], [-8.17, 5.69, 14.92], [-6.02, 3.08, 16.74], [-8.19, 3.53, 17.28], [-6.72, 6.23, 17.89], [-16.23, 14.21, 6.83], [-16.23, 7.89, 7.24], [-16.23, 12.48, 8.51], [-0.0, 6.29, 8.78], [-0.0, 2.42, 9.35], [-16.23, 13.07, 10.73], [-0.0, 6.88, 11.16], [-16.25, 11.14, 12.18], [-0.07, 5.0, 12.58], [-0.33, 1.07, 13.74], [-16.25, 11.78, 14.42], [0.04, 5.58, 14.86], [-16.25, 9.98, 15.96], [0.03, 3.67, 16.19], [-15.21, 12.99, 18.08], [-2.03, 6.86, 6.83], [-0.0, 7.89, 7.24], [-2.03, 5.13, 8.51], [-4.06, 6.29, 8.78], [-4.06, 2.42, 9.35], [-2.03, 5.72, 10.73], [-4.06, 6.88, 11.16], [-2.08, 3.86, 12.35], [-4.09, 5.11, 12.71], [-2.13, 8.55, 13.95], [-2.12, 4.56, 14.68], [-4.06, 5.81, 14.99], [-2.0, 2.97, 16.48], [-3.96, 4.52, 17.02], [-0.51, 5.97, 18.14], [1.81, 7.28, 31.48], [-8.79, 9.86, 31.52], [-12.41, 9.87, 31.62], [-13.04, 12.37, 31.43], [-15.81, 7.57, 31.14], [-15.12, 10.11, 30.97], [-10.87, 6.42, 31.04], [-10.52, 11.65, 30.5], [-13.2, 7.53, 30.5], [0.77, 4.42, 30.23], [-10.61, 8.83, 29.84], [-14.93, 13.0, 29.59], [-17.54, 8.85, 29.49], [-13.23, 10.47, 29.22], [1.02, 6.81, 29.13], [-12.15, 12.92, 28.92], [-15.03, 8.01, 28.41], [-15.67, 10.64, 28.45], [-8.86, 10.71, 28.35], [-11.43, 5.95, 28.35], [-12.3, 8.4, 27.83], [-11.33, 10.85, 27.53], [-17.38, 7.2, 27.5], [1.26, 5.13, 27.14], [-9.52, 8.4, 27.12], [-13.83, 12.54, 26.89], [-17.1, 9.66, 26.47], [-13.3, 6.46, 26.25], [-13.94, 9.71, 26.24], [-9.47, 11.32, 25.86], [-15.57, 7.64, 25.85], [-10.53, 6.45, 25.58], [-11.4, 8.9, 25.06], [-11.95, 11.51, 25.04], [-15.32, 11.54, 24.99], [-15.87, 14.15, 24.97], [-0.5, 1.9, 24.45], [0.48, 4.38, 24.17], [-13.73, 8.08, 24.19], [-13.34, 13.34, 23.8], [-16.01, 9.23, 23.78], [-12.19, 6.07, 23.56], [-13.44, 10.51, 23.1], [-9.62, 7.33, 22.89], [-10.25, 10.54, 22.87], [-15.91, 12.16, 22.45], [-11.91, 8.53, 22.51], [-17.0, 7.28, 22.18], [0.29, 2.35, 21.74], [-10.28, 5.0, 21.71], [-11.64, 12.39, 21.68], [-14.27, 7.63, 21.63], [-15.16, 10.05, 21.11], [-14.03, 12.62, 20.69], [-10.11, 8.88, 20.72], [-11.73, 6.83, 20.59], [-12.31, 10.16, 20.41], [1.47, 6.84, 20.31], [-9.71, 11.3, 19.87], [-16.14, 8.11, 19.57], [-16.89, 11.24, 19.68], [-13.89, 5.61, 19.13], [-0.19, 1.87, 19.08], [-13.4, 8.24, 19.16], [-8.34, 7.28, 31.48], [-0.68, 2.51, 31.52], [-4.3, 2.52, 31.62], [-4.92, 5.02, 31.43], [-5.66, 7.57, 31.14], [-4.98, 10.11, 30.97], [-0.73, 6.42, 31.04], [-2.41, 4.3, 30.5], [-3.06, 7.53, 30.5], [-9.38, 4.42, 30.23], [-2.5, 1.48, 29.84], [-6.81, 5.65, 29.59], [-7.4, 8.85, 29.49], [-5.11, 3.12, 29.22], [-9.12, 6.81, 29.13], [-4.03, 5.57, 28.92], [-4.88, 8.01, 28.41], [-7.56, 3.29, 28.45], [-0.74, 3.36, 28.35], [-1.29, 5.95, 28.35], [-2.15, 8.4, 27.83], [-3.22, 3.5, 27.53], [-7.24, 7.2, 27.5], [-8.88, 5.13, 27.14], [-1.41, 1.05, 27.12], [-5.71, 5.19, 26.89], [-6.96, 9.66, 26.47], [-3.15, 6.46, 26.25], [-3.8, 9.71, 26.24], [-1.35, 3.97, 25.86], [-5.43, 7.64, 25.85], [-0.39, 6.45, 25.58], [-3.28, 1.55, 25.06], [-3.83, 4.16, 25.04], [-7.21, 4.19, 24.99], [-7.75, 6.8, 24.97], [-8.62, 9.25, 24.45], [-9.66, 4.38, 24.15], [-3.59, 8.07, 24.19], [-5.23, 5.99, 23.79], [-5.86, 9.24, 23.77], [-2.09, 6.05, 23.56], [-5.32, 3.16, 23.09], [0.49, 7.33, 22.92], [-2.2, 3.2, 22.88], [-7.77, 4.85, 22.45], [-1.78, 8.52, 22.52], [-6.84, 7.28, 22.14], [-7.78, 9.73, 21.72], [-0.14, 5.0, 21.75], [-3.58, 5.03, 21.57], [-4.12, 7.66, 21.62], [-5.01, 10.13, 21.13], [-5.96, 5.22, 20.56], [-2.05, 1.52, 20.72], [-1.61, 6.83, 20.63], [-4.32, 2.67, 20.38], [-8.62, 6.79, 20.23], [-1.65, 3.91, 19.98], [-5.95, 8.23, 19.66], [-8.55, 3.83, 19.27], [-3.76, 5.39, 18.83], [-8.29, 9.21, 19.17], [-3.34, 8.01, 19.0]], "largest_force_eV_per_A": 0.02}, "notes_on_the_results": {"warnings": ["The joined cell has rearranged, moving an atom of Bi in La₂BiO₂ by 2.1 Å, and another search could end elsewhere.", "In the joined cell, through much of the slab of La₂BiO₂, some distances between neighbours have changed by about 0.3 Å beyond any strain, so it may no longer have the structure that is named."]}, "run_times": ["structure search with the learned potential PET-MAD and D3 (203 atoms): 853 s on 16 vCPUs (AMD EPYC).", "r²SCAN+rVV10 relaxation of a slab in our DFT code, 7 runs (75 to 203 atoms): 205 to 1,945 s each on 16 vCPUs (AMD EPYC).", "r²SCAN+rVV10 single point of a slab in our DFT code, 3 runs (203 atoms): 165 to 312 s each on 60 vCPUs (AMD EPYC, Intel Xeon).", "r²SCAN+rVV10 single point of a slab in our DFT code, 4 runs (75 to 128 atoms): 96 to 161 s each on 16 vCPUs (AMD EPYC)."]}